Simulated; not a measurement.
{"formula": "Al2O3", "space_group": "Pbcn", "property": "point defect", "of": {"defect": "Cl on O's site", "site": ["O", "8d", 0.1541, 0.393, 0.3981]}, "method": {"name": "HSE06 supercell at one k-point, with the atoms held where r²SCAN left them after a search in PBEsol, and corrected for its size", "program": "VASP 6.6.1, with our DFT code for the band gap and the permittivities, and pydefect 0.10.1 for the correction", "known_error": "Twenty donors' levels were 0.13 eV from measured ones on average, but the eight deeper than 0.1 eV were 0.3 off and the worst 1.2."}, "notes": ["Charges from +1 to −1 were calculated, in a supercell of 80 atoms whose images lie 9.6 Å apart. There, at one mean-value k-point, away from Γ, VASP relaxed twelve defect structures with PBEsol, and then, with r²SCAN, the best at each charge that the defect held. A relaxation stops, often at its first step in the second functional, once it is predicted to gain under 4 meV more in the first or 8 meV in the second, and that gain is counted. One that runs out of steps may have up to 50 meV left. The size correction (after Kumagai and Oba) uses a static permittivity of 9.9 to 13.8 by axis. Of two sites it is on the one that is lowest at a charge of +1, by 0.58 eV in PBEsol. Its other charges were started only there, and on another site its levels may differ.", "Only the nearest neighbours are listed, so longer bonds may be left out.", "The remaining notes are on the crystal's structure and ground state.", "The gap in r²SCAN is typically 20 to 30% too narrow, by our tests."], "caution": "Some of these results are doubtful; see the notes after them.", "structure": {"cell": {"a": 7.018, "b": 4.798, "c": 4.939}, "sites": [["Al", "8d", 0.1093, 0.2479, 0.031], ["O", "4c", 0, 0.9501, 0.25], ["O", "8d", 0.1541, 0.393, 0.3981]], "relaxed_in": "r²SCAN", "starting_structure": "a calculated one from the Materials Project"}, "values": {"host_band_gap_eV": 7.49, "stable_charges": null, "transition_levels": [{"charges": "+1/-1", "above_valence_band_eV": null, "below_conduction_band_eV": null}]}, "ground_state": {"method": "r²SCAN", "program": "our DFT code", "energy_above_hull_meV_per_atom": 101, "magnetic_order": "none"}, "notes_on_the_results": {"notes": ["VASP then ran HSE06 on three of the defect's structures and on the perfect cell, with the atoms held. Those are the states that were stable in r²SCAN or might become so, and the hybrid hasn't tested any other charge. The valence-band top is the perfect cell's highest level, moved by r²SCAN's step from its k-point to the true top, and the gap of 7.5 eV is HSE06's by our DFT code.", "As the Fermi level rises through the gap, the defect's charge seems to go from +1 to −1. (+1/−1) isn't settled: at a charge of 0, the search for a trapped electron found only one that has at most a quarter of its orbital on any one atom, and whose depth this method can't give. Such a carrier can still be a small polaron that one atom shares with its neighbours. By r²SCAN or r²SCAN+rVV10, with the self-interaction taken out, most that we examined had over two thirds of their orbital on seven atoms. Whatever that state's energy, the charges +1 and −1 cross 7.44 eV above the valence-band top and 0.05 eV below the conduction-band bottom, so the donor level is at least that deep. The charge of −1 may not be stable at all, since the state at a charge of 0 may lie lower.", "Counting from the valence-band top, the study from r²SCAN's energies, in the same gap, has (+1/0) not settled.", "At a charge of +1, it has 4 Al at 2.15 to 2.27 Å and 2 O at 2.53 to 2.57 Å, where O had 4 Al at 1.87 to 2.01 Å and 2 O at 2.49 to 2.55 Å. At a charge of −1, it has 4 Al at 2.18 to 2.32 Å and 4 O at 2.63 to 2.66 Å, where O had 4 Al at 1.87 to 2.01 Å and 4 O at 2.49 to 2.75 Å, and one Al atom has moved 0.8 Å away from the defect's site.", "In HSE06 some of the charge is in a band at a charge of 0, so that state is left out.", "At a charge of −1 the extra electrons spread widely from each of the search's usual starting structures that settled in PBEsol, whose conduction band lies too low. So four distorted starting structures were relaxed again at a k-point where that band lies 0.82 eV higher. The lowest structure that kept those electrons localised was relaxed in r²SCAN at the usual k-point, and kept them there too.", "These further numbers aren't settled. A state at a charge of 0 isn't counted, since some of the charge is in a band. If it is counted, then by HSE06's own states, at +1, 0 and −1, (+1/0) lies 0.57 eV inside the conduction band. The energy of an electron in a wide orbital depends on the cell. At its one k-point, the perfect crystal's lowest empty level lies 0.92 eV above the conduction-band bottom, and the electron gains up to 0.20 eV by exchange with itself.", "HSE06 often makes so wide a gap too narrow, by a few tenths of an eV or, in the widest, by over 2 eV, so levels may lie further from one edge or both than is given, and one just inside the true gap may be missed.", "The remaining notes are on the crystal's structure and ground state.", "The crystal lies 101 meV per atom above another structure of this formula, a measured one (COD 2300448) in space group R-3c."]}, "run_times": {"this_property": ["Our DFT code, r²SCAN single point (20 atoms, 72 k-points): 9 s on 4 vCPUs (Intel Xeon Platinum 8375C).", "Our DFT code, HSE06 single point (20 atoms, 32 k-points): 9 s on 16 vCPUs (AMD EPYC).", "Our DFT code, r²SCAN single point with band energies (20 atoms, 96 k-points, bands at 4 k-points): 6 s on 16 vCPUs (AMD EPYC).", "Our DFT code, r²SCAN DFPT Γ-point phonons, permittivity and Born charges with their ground state (20 atoms, 72 k-points, further k-points of its own for the field's response): 20 s on 16 vCPUs (AMD EPYC).", "pydefect, finite-size charge corrections, 18 runs: 2 to 3 s each on 4 vCPUs (AMD EPYC), summing to 49 s.", "Its runs, timed or not, include those on the perfect crystal, and the semilocal search for the defect's structures."]}}